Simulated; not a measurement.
{"formula": "NdEuCuS3", "space_group": "Pnma", "property": "relaxed structure and formation energy", "method": {"name": "r²SCAN", "program": "our DFT code", "known_error": "On compounds of trivalent lanthanides with 4f in the core in our tests, it missed measured volumes by 1.5% and five formation enthalpies by 0.1 eV per atom on average. Its competing phases and elements may have used any of our builds. Put on one zero, their energies agreed within 0.13 meV per atom in nine of ten, but about one magnetic run in fifty ended in another state."}, "notes": ["A learned potential took the relaxation's first steps, and DFT finished it. No distortion of lower symmetry was looked for, except any that an order of spins or orbitals brings, so the crystal may be unstable against one.", "The hull is built from a list of measured and predicted phases of these elements, in the same method. Most of those were relaxed by a learned potential and then loosely by DFT, which in a few left the potential's cell as it was.", "A label such as S1 counts that element's sites, in the structure's order.", "Nd is calculated as trivalent, with its 4f electrons held in the core, so their moment and levels are left out. Its PAW file is pslibrary's, regenerated with an added f projector that was set by agreement with VASP.", "r²SCAN can choose the wrong magnetic order, or give one to a crystal that really has none."], "caution": "Some of these results are doubtful; see the notes after them.", "structure": {"cell": {"a": 11.066, "b": 4.037, "c": 11.425}, "sites": [["Nd", "4c", 0.0136, 0.25, 0.1827], ["Eu", "4c", 0.1825, 0.25, 0.5056], ["Cu", "4c", 0.2571, 0.25, 0.7845], ["S", "4c", 0.1173, 0.25, 0.9413], ["S", "4c", 0.2787, 0.25, 0.1925], ["S", "4c", 0.4497, 0.25, 0.8615]], "relaxed_in": "r²SCAN", "before_relaxation": {"source": "a calculated one from the Materials Project", "space_group": "Pnma", "cell": {"a": 11.037, "b": 4.043, "c": 11.424}, "sites": [["Nd", "4c", 0.0117, 0.25, 0.1834], ["Eu", "4c", 0.183, 0.25, 0.5046], ["Cu", "4c", 0.2559, 0.25, 0.7863], ["S", "4c", 0.1158, 0.25, 0.9426], ["S", "4c", 0.2771, 0.25, 0.1914], ["S", "4c", 0.4515, 0.25, 0.8616]]}}, "values": {"formation_energy_eV_per_atom": -1.914, "energy_above_hull_meV_per_atom": 0, "band_gap_eV": 0.11, "gap_is_direct": true, "least_direct_gap_eV": 0.11, "density_g_per_cm3": 5.93, "volume_Å3_per_atom": 21.27, "magnetic_order_without_the_4f_moments_of_Nd": "antiferromagnetic", "kind_of_order_is_decided_in_this_method": false, "net_moment_without_the_4f_moments_of_Nd_μB_per_formula_unit": 0.0, "dimensions_of_bonding": 3, "is_polar": false, "nearest_neighbours_Å": {"Cu–S": 2.31, "Nd–S": 2.86, "Eu–S": 2.97}, "neighbours": {"Nd": "7 S at 2.86 to 2.99 Å", "Eu": "7 S (2 at 2.97, 3 at 2.99 and 2 at 3.09 Å) and 3 Cu (1 at 3.29 and 2 at 3.30 Å) [1 more S at 3.73 Å]", "Cu": "4 S (3 at 2.31 and 1 at 2.37 Å) and 3 Eu (1 at 3.29 and 2 at 3.30 Å) [CuS₄ tetrahedron, angles 103 to 122°]", "S1": "1 Cu at 2.37 Å, 3 Nd (2 at 2.86 and 1 at 2.99 Å) and 2 Eu at 3.09 Å", "S2": "2 Cu at 2.31 Å (122° apart), 2 Nd at 2.94 and 2.96 Å and 2 Eu at 2.97 Å", "S3": "1 Cu at 2.31 Å, 2 Nd at 2.90 Å and 3 Eu at 2.99 Å"}, "shortest_distances_of_other_pairs_Å": {"Nd–Cu": 3.45}, "lowest_mixture_of_other_formulas": [{"formula": "Nd3Eu3S8", "space_group": "C2", "share_of_atoms": 0.467, "formation_energy_eV_per_atom": -2.395, "structure_is_by_analogy": true}, {"formula": "NdCuS2", "space_group": "P2_1/c", "share_of_atoms": 0.267, "formation_energy_eV_per_atom": -1.612, "structure_is_from": "the Materials Project"}, {"formula": "Eu2CuS3", "space_group": "Pnma", "share_of_atoms": 0.2, "formation_energy_eV_per_atom": -1.831, "structure_is_by_analogy": true}, {"formula": "Cu", "share_of_atoms": 0.067}], "energy_above_that_mixture_meV_per_atom": 0}, "notes_on_the_results": {"notes": ["Through its 7 S, Nd shares edges with 4 Nd, 6 Eu and 4 Cu, and corners with 2 Nd, 4 Eu and 1 Cu. Through its 7 S, Eu shares faces with 2 Eu, edges with 6 Nd, 2 Eu and 3 Cu, and corners with 4 Nd and 3 Cu. Through its 4 S, Cu shares edges with 4 Nd and 3 Eu, and corners with 1 Nd, 3 Eu and 2 Cu (Cu–S–Cu 122°).", "The formation energy is relative to double hcp Nd, distorted bcc Eu (antiferromagnetic in r²SCAN), fcc Cu and orthorhombic S₈.", "Learned potentials relaxed some other structures of this formula and put them higher, and DFT didn't calculate them, so one may still be lower. The nearest is in space group Cmcm, and is estimated to lie about 20 meV per atom higher.", "The relaxed crystal is itself among the listed phases, one from the Materials Project, and the Materials Project or the COD lists a sample in its space group.", "Holding 4f in the core leaves false steps in formation energy from one lanthanide to the next. The energy above the hull mostly cancels these steps. r²SCAN can make the volume of a compound of divalent Eu 5% too small. A frozen 4f shell overstates the lanthanides' contraction. In our r²SCAN tests against measured cells, insulators' volumes were typically 2% too large with Pr or Nd and 1 to 2% too small with Dy to Tm, against 0.5% too large with Y, La or Lu.", "The magnetic order is undecided, since the lowest states are too close to rank with confidence.", "The band gap is direct, at Γ. The valence bands are as high at the zone-boundary point k = (0.5, 0, 0), to within 0.01 eV. r²SCAN puts europium's filled 4f states too high, so the real gap may be much wider than r²SCAN's. Here k is in the reciprocal axes of the conventional cell."]}, "run_times": {"relaxation_and_ground_state": ["The learned potential PET-OMat, first guess at the structure, which DFT may not use (24 atoms): 7 s on 4 vCPUs (AMD EPYC).", "Our DFT code, r²SCAN single point (24 atoms, 20 k-points, spin-polarised): 35 s on 4 vCPUs (AMD EPYC).", "Our DFT code, r²SCAN single point, 17 runs (spin-polarised): from 21 s (24 atoms, 90 k-points, light settings) to 1.7 min (24 atoms, 192 k-points) on 16 vCPUs (AMD EPYC), summing to 13 min.", "Our DFT code, r²SCAN relaxation (24 atoms, 84 k-points, spin-polarised, 6 steps): 58 s on 16 vCPUs (AMD EPYC).", "Our DFT code, r²SCAN single point with band energies, 2 runs (24 atoms, 84 k-points, spin-polarised): 44 s (bands at 8 k-points) and 91 s (bands at 66 k-points) on 16 vCPUs (AMD EPYC).", "Together these used 4.3 vCPU-hours."]}}